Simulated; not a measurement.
{"formula": "CaZnF4", "space_group": "I4_1/a", "property": "point defect", "of": {"defect": "Al on Zn's site"}, "method": {"name": "HSE06 supercell at one k-point, with the atoms held where r²SCAN left them after a search in PBEsol, and corrected for its size", "program": "VASP 6.6.1, with our DFT code for the band gap and the permittivities, and pydefect 0.10.1 for the correction", "known_error": "Twenty donors' levels were 0.13 eV from measured ones on average, but the eight deeper than 0.1 eV were 0.3 off and the worst 1.2."}, "notes": ["Charges from +1 to −1 were calculated, in a supercell of 60 atoms whose images lie 10.0 Å apart. There, at one mean-value k-point, away from Γ, VASP relaxed nine defect structures with PBEsol, and then, with r²SCAN, the best at each charge that the defect held. A relaxation stops, often at its first step in the second functional, once it is predicted to gain under 4 meV more in the first or 8 meV in the second, and that gain is counted. One that runs out of steps may have up to 50 meV left. The size correction (after Kumagai and Oba) uses a static permittivity of 10.9 to 13.0 by axis.", "Only the nearest neighbours are listed, so longer bonds may be left out.", "The remaining notes are on the crystal's structure and ground state.", "The gap of a halide in r²SCAN is typically 25 to 35% too narrow, by our tests."], "caution": "Some of these results are doubtful; see the notes after them.", "values": {"host_band_gap_eV": 7.75, "stable_charges": null, "transition_levels": [{"charges": "+1/-1", "above_valence_band_eV": null, "below_conduction_band_eV": null}]}, "structure": {"origin_choice": 2, "cell": {"a": 5.256, "c": 10.988}, "sites": [["Ca", "4a", 0, 0.25, 0.125], ["Zn", "4b", 0, 0.25, 0.625], ["F", "16f", 0.1795, 0.0095, 0.2857]], "relaxed_in": "r²SCAN", "starting_structure": "a measured one from the Crystallography Open Database"}, "ground_state": {"method": "r²SCAN", "program": "our DFT code", "energy_above_hull_meV_per_atom": 13, "magnetic_order": "none"}, "notes_on_the_results": {"notes": ["VASP then ran HSE06 on three of the defect's structures and on the perfect cell, with the atoms held. Those are the states that were stable in r²SCAN or might become so, and the hybrid hasn't tested any other charge. The valence-band top is the perfect cell's highest level, moved by r²SCAN's step from its k-point to the true top, and the gap of 7.8 eV is HSE06's by our DFT code.", "As the Fermi level rises through the gap, the defect's charge seems to go from +1 to −1. (+1/−1) isn't settled: at a charge of 0, the study in r²SCAN, with self-interaction taken out, traps its electron, and the hybrid binds it less than that study does, and by under 0.6 eV if at all, on a structure from that study. Whatever that state's energy, the charges +1 and −1 cross 7.17 eV above the valence-band top and 0.58 eV below the conduction-band bottom, so the donor level is at least that deep. The charge of −1 may not be stable at all, since the state at a charge of 0 may lie lower.", "Counting from the valence-band top, the study from r²SCAN's energies, in the same gap, has (+1/0) at 6.59 eV; (0/−1) unsettled at 7.40 eV. That study's energy at a charge of 0 isn't plain r²SCAN's, whose self-interaction tends to spread a carrier. The trapped electron's energy is taken from its orbital, as calculated in the same structure without that carrier.", "At a charge of +1, it has 5 F at 1.74 to 2.00 Å, where Zn had 4 F at 1.93 Å, and lies 0.3 Å off the site. At a charge of −1, it has 4 F at 1.81 Å, where Zn had 4 F at 1.93 Å, and lies 0.6 Å off the site, and one F atom has moved 1.3 Å away from the defect's site.", "With self-interaction taken out, the study in r²SCAN traps an electron 1.16 eV from the conduction-band bottom, at a charge of 0. Methods can differ by half an eV or more on such a carrier, even on one structure.", "At a charge of −1 the extra electrons spread widely from each of the search's usual starting structures that settled in PBEsol, whose conduction band lies too low. So two distorted starting structures were relaxed again at a k-point where that band lies 0.88 eV higher. The lowest structure that kept those electrons localised was relaxed in r²SCAN at the usual k-point, and kept them there too.", "These further numbers aren't settled. A state at a charge of 0 isn't counted, since a carrier is bound less than in r²SCAN with its self-interaction taken out. If it is counted, then by HSE06's own states, at +1, 0 and −1, the metastable (+1/0) lies 0.06 eV below the conduction-band bottom.", "HSE06 often makes so wide a gap too narrow, by a few tenths of an eV or, in the widest, by over 2 eV, so levels may lie further from one edge or both than is given, and one just inside the true gap may be missed.", "The remaining notes are on the crystal's structure and ground state.", "Learned potentials relaxed some other structures of this formula and put them higher, and DFT didn't calculate them, so one may still be lower."]}, "run_times": {"this_property": ["Our DFT code, r²SCAN single point (12 atoms, 75 k-points): 7 s on 4 vCPUs (AMD EPYC).", "Our DFT code, HSE06 single point (12 atoms, 32 k-points): 13 s on 16 vCPUs (AMD EPYC).", "Our DFT code, r²SCAN single point with band energies (12 atoms, 128 k-points, bands at 4 k-points): 6 s on 4 vCPUs (AMD EPYC).", "Our DFT code, r²SCAN DFPT Γ-point phonons, permittivity and Born charges with their ground state (12 atoms, 75 k-points, further k-points of its own for the field's response): 14 s on 16 vCPUs (AMD EPYC).", "pydefect, finite-size charge corrections, 17 runs: 2 to 3 s each on 4 vCPUs (Intel Xeon), summing to 36 s.", "Its runs, timed or not, include those on the perfect crystal, and the semilocal search for the defect's structures."]}}